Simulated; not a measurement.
{"formula": "Y4TeS2", "space_group": "R-3m", "property": "band gap", "method": {"name": "HSE06, without phonons or spin–orbit coupling", "program": "dft", "known_error": "In our tests HSE06 left no gap in two magnets that are measured to have one of about 1 eV or more."}, "notes": ["The calculation keeps the crystal's symmetry, so it could miss a gap that needs orbitals or charges to order, or atoms to pair."], "caution": "The crystal's structure or ground state is in some doubt; see the notes after the results.", "structure": {"cell": {"a": 3.963, "c": 39.224}, "sites": [["Y", "6c", 0, 0, 0.1294], ["Y", "6c", 0, 0, 0.2803], ["Te", "3a", 0, 0, 0], ["S", "6c", 0, 0, 0.4234]], "relaxed_in": "r²SCAN+rVV10", "starting_structure": "a calculated one from the Alexandria database"}, "values": {"band_gap_eV": 0.0}, "ground_state": {"method": "r²SCAN+rVV10", "program": "dft", "energy_above_hull_meV_per_atom": 39, "band_gap_eV": 0.0, "band_gap_with_spin_orbit_eV": 0.0, "magnetic_order": "ferromagnetic", "kind_of_order_is_decided_in_this_method": false}, "notes_on_the_results": {"notes": ["Neither spin has a gap at the Fermi level in HSE06.", "The remaining notes are on the crystal's structure and ground state.", "The magnetic order is undecided, since the lowest states are too close to rank with confidence. DFT often gives a metal weak moments that the real one lacks, so this one's may not be real."]}, "run_times": {"this_property": ["HSE06 single point with band energies (7 atoms, 100 k-points, bands at 5 k-points, spin-polarised): 3.0 min on 16 vCPUs (AMD EPYC)."]}}